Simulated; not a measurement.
{"formula": "C10H16MgO14", "space_group": "P2/m", "property": "spin–orbit splittings at the band edges", "method": {"name": "r²SCAN with spin–orbit coupling", "program": "dft", "known_error": "In our tests on 11 semiconductors with no atom heavier than tellurium, r²SCAN's split-off energies were typically 5% under the measured ones (in Carrier and Wei, arXiv:cond-mat/0403409), while its gaps are usually too narrow, and its spin splittings have had only one test against measurement (Sakano et al., arXiv:1205.3005)."}, "notes": ["The bands, and so the gap, were made self-consistent with spin–orbit coupling, with no atom moved.", "The crystal has an inversion, which with time reversal keeps every level twofold, so no band's spins are split.", "Coordinates of k are in the reciprocal axes of the conventional cell.", "The remaining notes are on the crystal's structure and ground state.", "In a crystal of molecules, the gap in r²SCAN+rVV10 was typically 35 to 45% narrower than by G₀W₀ in our tests."], "structure": {"cell": {"a": 6.197, "b": 9.935, "c": 6.403, "beta": 114.4}, "sites": [["Mg", "1a", 0, 0, 0], ["H", "2j", 0.5, 0.2552, 0], ["H", "2n", 0.1896, 0.5, 0.3775], ["H", "4o", 0.0696, 0.267, 0.1341], ["H", "4o", 0.2876, 0.078, 0.418], ["H", "4o", 0.2839, 0.0784, 0.7927], ["C", "2j", 0.5, 0.3638, 0], ["C", "4o", 0.2945, 0.3334, 0.5868], ["C", "4o", 0.3927, 0.4288, 0.7892], ["O", "2i", 0, 0.2089, 0], ["O", "2m", 0.2389, 0, 0.856], ["O", "2m", 0.2699, 0, 0.3196], ["O", "4o", 0.1922, 0.381, 0.3812], ["O", "4o", 0.3172, 0.211, 0.6208]], "relaxed_in": "r²SCAN+rVV10", "starting_structure": "a measured one from the Crystallography Open Database"}, "values": {"r²SCAN_gap_without_the_coupling_eV": 2.96, "r²SCAN_gap_with_the_coupling_eV": 2.96, "valence_top_at": "zone-boundary point k = (0.5, 0.5, 0)", "conduction_bottom_at": "zone-boundary point k = (0, 0.5, 0.5)", "valence_spin_splitting_meV": 0, "valence_spin_splitting_coefficient_α_eV_Å": 0, "conduction_spin_splitting_meV": 0, "conduction_spin_splitting_coefficient_α_eV_Å": 0}, "ground_state": {"method": "r²SCAN+rVV10", "program": "dft", "energy_above_hull_meV_per_atom": 81, "magnetic_order": "none"}, "notes_on_the_results": {"notes": ["Without the coupling, neither edge is a threefold level that lies clear of the other bands, so no split-off energy is given."]}, "run_times": {"this_property": ["r²SCAN single point (41 atoms, 32 k-points): 11 s on 4 vCPUs (AMD EPYC).", "r²SCAN single point (41 atoms, 108 k-points): 10 s on 16 vCPUs (AMD EPYC).", "r²SCAN single point with band energies, 2 runs (41 atoms, 32 k-points): 10 s (bands at 50 k-points) and 17 s (bands at 86 k-points) on 16 vCPUs (AMD EPYC).", "r²SCAN+SOC single point with band energies (41 atoms, 32 k-points, with a search for the band edges over many further k-points): 19 s on 16 vCPUs (AMD EPYC).", "Together these used 16 vCPU-minutes."]}}